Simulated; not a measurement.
{"formula": "NaCdGaF6", "space_group": "P-31c", "property": "effective masses", "method": {"name": "r²SCAN without spin–orbit coupling or phonons, as the bare bands' conductivity masses, averaged over each edge's carriers at 300 K", "program": "The DFT code and BoltzTraP2 26.3.1", "known_error": "We have no test on bands as narrow as its holes', whose masses depend strongly on the functional, and whose real carriers often hop as small polarons, while in our tests the electrons' masses of 12 semiconductors were 8% off HSE06's."}, "notes": ["A carrier's mass is the harmonic mean over directions.", "The distance to the next band is the least at one k-point, among the states within 0.1 eV of the edge.", "The remaining notes are on the crystal's structure and ground state.", "The gap of a halide in r²SCAN is typically 25 to 35% too narrow, by our tests."], "values": {"electron_mass_mₑ": 0.51, "electron_density_of_states_mass_mₑ": 0.51, "effective_density_of_conduction_states_at_300_K_per_cm3": 9.1e+18, "conduction_bottom_at": "Γ", "distance_to_the_next_conduction_band_eV": 1.75, "hole_mass_mₑ": 3.6, "hole_masses_by_direction_mₑ": {"in the ab plane": 4.1, "along c": 3.0}, "hole_density_of_states_mass_mₑ": 13, "effective_density_of_valence_states_at_300_K_per_cm3": 1.1e+21, "valence_top_at": "Γ", "distance_to_the_next_valence_band_eV": 0.0}, "structure": {"cell": {"a": 5.397, "c": 9.189}, "sites": [["Na", "2c", "1/3", "2/3", 0.25], ["Cd", "2b", 0, 0, 0], ["Ga", "2d", "2/3", "1/3", 0.25], ["F", "12i", 0.0481, 0.3712, 0.6336]], "relaxed_in": "r²SCAN", "starting_structure": "a calculated one from the Alexandria database"}, "ground_state": {"method": "r²SCAN", "program": "dft", "energy_above_hull_meV_per_atom": 12, "magnetic_order": "none"}, "notes_on_the_results": {"notes": ["Two bands meet at the valence top, to within 5 meV."]}, "run_times": {"this_property": ["r²SCAN single point with band energies (18 atoms, 48 k-points, bands at 40 k-points): 13 s on 4 vCPUs (Intel Xeon).", "r²SCAN single point with band energies, 4 runs (18 atoms, 48 k-points): from 9 s (bands at 153 k-points) to 33 s (bands at 238 k-points) on 16 vCPUs, summing to 83 s.", "BoltzTraP2, band interpolation and Boltzmann transport (18 atoms, 10 bands, 399 irreducible k-points): 8 s on 4 vCPUs (AMD EPYC).", "Together these used 24 vCPU-minutes."]}}